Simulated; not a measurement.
{"formula": "Ba2CaAl2Sb4", "space_group": "C2/m", "property": "band gap", "method": {"name": "HSE06, without phonons or spin–orbit coupling, but for the values that name the coupling", "program": "dft", "known_error": "In our tests on 27 semiconductors to which it gave under 1 eV, HSE06 missed the measured gap by 0.2 eV on average."}, "notes": ["HSE06's band edges were sought on its k-mesh, at points where the ground state's bands lie at or near their edges, and where its own levels pointed to a narrower gap. So a place that symmetry doesn't fix is usually taken from those bands, and is only rough.", "The change that spin–orbit coupling makes to the gap is from HSE06 made self-consistent with it.", "Coordinates of k are in the reciprocal axes of the conventional cell."], "structure": {"cell": {"a": 16.791, "b": 4.419, "c": 8.254, "beta": 109.37}, "sites": [["Ba", "4i", 0.1247, 0, 0.5513], ["Ca", "2a", 0, 0, 0], ["Al", "4i", 0.3312, 0, 0.0232], ["Sb", "4i", 0.2098, 0, 0.189], ["Sb", "4i", 0.4807, 0, 0.2566]], "relaxed_in": "r²SCAN+rVV10", "starting_structure": "a calculated one from the Alexandria database"}, "values": {"band_gap_eV": 0.34, "gap_type": "indirect", "valence_top_at": "near k = (1, 0.12, 0)", "conduction_bottom_at": "zone-boundary point k = (1, 0, 0)", "least_direct_gap_eV": 0.38, "least_direct_gap_at": "zone-boundary point k = (1, 0, 0)", "band_gap_with_spin_orbit_eV": 0.32, "gap_type_with_spin_orbit": "indirect, but nearly direct", "least_direct_gap_with_spin_orbit_eV": 0.33}, "ground_state": {"method": "r²SCAN+rVV10", "program": "dft", "energy_above_hull_meV_per_atom": 3, "band_gap_eV": 0.14, "band_gap_with_spin_orbit_eV": 0.13, "magnetic_order": "none"}, "notes_on_the_results": {"notes": ["At their nearest, the two edges' k-points lie 0.17 Å⁻¹ apart.", "The coupling changes the ground state's gap by at most a third, and on average narrows its direct gaps by under a third of the least one, so the bands are taken not to be inverted by it."]}, "run_times": {"this_property": ["HSE06 single point with band energies, 8 runs (9 atoms): from 12 s (16 k-points, bands at 5 k-points) to 25 s (72 k-points, bands at 7 k-points) on 16 vCPUs (AMD EPYC), summing to 2.4 min.", "HSE06+SOC single point with band energies, 3 runs (9 atoms, 36 k-points): from 99 s (bands at 1 k-point) to 2.3 min (bands at 5 k-points) on 16 vCPUs (AMD EPYC), summing to 5.8 min.", "Together these used 2.2 vCPU-hours."]}}